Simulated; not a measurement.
{"formula": "Cu2In2Sn", "space_group": "C2/c", "property": "optical response and colour of a metal", "method": {"name": "r²SCAN", "program": "dft", "known_error": "In our tests on 21 metals, its reflectance near 633 nm missed the measured one by 4 percentage points in the median, but by 19 to 28 in copper, TiN and AuAl₂, and in an earlier test by 38 in VN."}, "notes": ["The spectrum is that of independent particles, without local fields or spin–orbit coupling. The free electrons' damping isn't calculated, but taken as 0.1 eV. The transitions between bands are smeared by 0.1 eV, and their lifetimes, which would smooth peaks and dips, are left out.", "A reflectance is a flat surface's at normal incidence, and the colour is that of its mirror reflection in daylight. They and ε are means over polarisations. The film is free-standing and has that mean ε, and the sunlight is AM1.5G. The sphere is far smaller than the wavelength, and a value for a range is a mean over photon energy.", "r²SCAN puts the filled d bands of Cu too high, so any transitions from them begin too low, in a true metal by some tenths of an eV.", "The lowest plasmon is taken as the first energy at which ε₁ rises through zero with an ε₂ under 2, or under 5 if that zero is sharp. The strongest peak of energy loss can lie far higher. Over 8 eV ε₁ often grazes zero, so the plasmon can be many eV wide, and another zero could have counted. Its energy hasn't been tested against measurement.", "The remaining notes are on the crystal's structure and ground state.", "r²SCAN puts grey tin, the reference for Sn, about 0.1 eV per atom too far below white tin, the metal (against the real difference in Mehl et al., arXiv:2010.07168). So a metal's formation energy can be about 0.1 eV too high for each Sn atom, as our fit to measured intermetallics also finds, with a wide scatter. That changes its energy above the hull only where elemental Sn is a competing phase."], "values": {"unscreened_plasma_energy_of_free_electrons_eV": 5.67, "least_unscreened_plasma_energy_over_polarisations_eV": 4.97, "polarisation_of_plasmon_and_onset": "in the direction in which the crystal conducts best", "lowest_plasmon_eV": 12.22, "interband_onset_eV": null, "reflectance_percent": {"450 nm": 76, "550 nm": 79, "633 nm": 79, "650 nm": 78}, "permittivity_at_633_nm": {"ε1": -28, "ε2": 30}, "interband_ε2": {"0.5 eV": 127, "0.75 eV": 86, "1 eV": 70, "1.25 eV": 59, "1.5 eV": 47, "2 eV": 27, "3 eV": 9.6, "5 eV": 3.7}, "plasmonic_quality_−ε1/ε2_at_633_nm": 0.95, "colour_CIELAB": {"L*": 91, "a*": 0, "b*": 2, "C*": 2}, "sunlight_absorbed_by_an_opaque_piece_percent": 22, "daylight_through_a_10_nm_film_percent": 14, "width_of_hyperbolic_range_eV": 0.0, "absorption_of_a_small_sphere_in_water_um2_per_um3": {"400 to 700 nm": 8.6, "700 to 1350 nm": 2.2}, "mean_interband_ε2_from_800_to_2500_nm": 73}, "structure": {"cell": {"a": 11.45, "b": 6.185, "c": 6.646, "beta": 121.02}, "sites": [["Cu", "8f", 0.0555, 0.1842, 0.4723], ["In", "8f", 0.2106, 0.1173, 0.2656], ["Sn", "4e", 0, 0.579, 0.25]], "relaxed_in": "r²SCAN", "starting_structure": "a calculated one from the Alexandria database"}, "ground_state": {"method": "r²SCAN", "program": "dft", "energy_above_hull_meV_per_atom": 98, "magnetic_order": "none"}, "notes_on_the_results": {"notes": ["The free electrons' plasma energy is 5.67 eV (6.0 along b, 6.0 at 23° from c and 5.0 at 54° from a). The plasmon is given for light polarised in the direction in which the crystal conducts best. With the transitions between bands, the lowest plasmon lies at 12.22 eV, where that polarisation's ε₁ rises through zero and ε₂, with the free electrons' part, is 0.49.", "For light polarised in the direction in which the crystal conducts best, the ε₂ of the transitions between bands is already over 1 at 0.3 eV, the lowest energy that is looked at, so no onset is given. A clear window, in which it stays under 1 just above the plasmon, is looked for only where the plasmon lies under 5 eV.", "At 633 nm, depending on the polarisation, the reflectance runs from 76 to 82%, a contrast of 5 points by the unrounded values.", "The absorption of a small sphere of it in water has no strong, clear peak between 0.5 and 5 eV, but rises to 116 μm² per μm³ by 5 eV. The sphere's plasmon needs ε₁ near −3.5 and a small ε₂.", "From 0.82 eV to 1.11 eV, ε₁ is negative for one polarisation and positive for another. But to count as hyperbolic it has to be larger in size than ε₂ in both, and no such range is 0.05 eV wide. Within that stretch it comes nearest at 0.92 eV, where ε is −63 + 88i at 13° from c and 6.2 + 75i at 44° from a."]}, "run_times": {"this_property": ["r²SCAN single point with independent-particle optics (10 atoms, 300 k-points, 150-point k-mesh for the optics, 140 bands, k·p interpolation between the k-points): 54 s on 16 vCPUs (AMD EPYC)."]}}